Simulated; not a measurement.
{"formula": "Li3Mn2ScSe6", "space_group": "C2/m", "property": "magnetic ground state among collinear orders", "method": {"name": "r²SCAN", "program": "dft", "known_error": "On metals of V to Ni other than oxides and halides in our tests, it told rightly whether a magnet has a net moment or is an antiferromagnet in 82 of 96, made strong magnets' net moments 14% too large on average, and gave moments to 13 of 22 that have no magnetic order. Its competing phases and elements may have used any of our builds. Put on one zero, their energies agreed within 0.13 meV per atom in nine of ten, but about one magnetic run in fifty ended in another state."}, "notes": ["The moments are spins alone, and a site's is that within a sphere whose radius is about 0.4 of its atom's shortest bond.", "A label such as Se1 counts that element's sites, in the structure's order.", "The polarisation is averaged over about 0.1 eV.", "Without a U, r²SCAN can turn an insulating sulfide or selenide with moments into a metal, as r²SCAN did GaV₄S₈ in our tests, though most such metals had no gap in HSE06 either.", "r²SCAN can give a metal moments that are too large, or that the real one lacks, and can choose the wrong order."], "caution": "Some of these results are doubtful; see the notes after them.", "structure": {"cell": {"a": 6.514, "b": 11.312, "c": 6.724, "beta": 108.87}, "sites": [["Li", "2a", 0, 0, 0], ["Li", "4g", 0, 0.3295, 0], ["Mn", "4h", 0, 0.1656, 0.5], ["Sc", "2d", 0, 0.5, 0.5], ["Se", "4i", 0.2371, 0, 0.7382], ["Se", "8j", 0.2491, 0.1712, 0.2657]], "relaxed_in": "r²SCAN", "starting_structure": "a calculated one from the Alexandria database"}, "values": {"magnetic_order": "ferromagnetic", "kind_of_order_is_decided_in_this_method": true, "net_moment_μB_per_formula_unit": 8.0, "magnetisation_T": 0.4, "site_moments_μB": {"Mn": 3.99, "Sc": 0.03, "Se1": -0.07, "Se2": -0.07}, "spin_polarisation_at_fermi_level_percent": 100, "whole_band_gap_of_the_insulating_spin_eV": 1.51, "list_of_orders": [{"order": "parallel spins", "energy_meV_per_magnetic_atom": 0}, {"order": "spins opposed in none of the Mn–Mn pairs at 3.75 Å, none at 3.78 Å and half at 6.73 Å", "energy_meV_per_magnetic_atom": 22}, {"order": "spins opposed in none of the Mn–Mn pairs at 3.75 Å, none at 3.78 Å and all at 6.73 Å", "energy_meV_per_magnetic_atom": 46}, {"order": "spins opposed in all of the Mn–Mn pairs at 3.75 Å, half at 3.78 Å and 3/4 at 6.73 Å", "energy_meV_per_magnetic_atom": 50}]}, "ground_state": {"method": "r²SCAN", "program": "dft", "energy_above_hull_meV_per_atom": 25}, "notes_on_the_results": {"notes": ["By their coarse meshes of k-points, the list's energies can be several meV off.", "This is the lowest state found from 13 collinear starts. The list's distances and energies, per Mn, are from rougher runs with fewer k-points, on the structure relaxed from parallel spins. With the two compared states relaxed and with the full k-points, the best other state of short period (spins opposed in none of the pairs at 3.75 Å, none at 3.78 Å and all at 6.73 Å) lies 46 meV per Mn higher. An order that turns over less often, as with two layers up and two down, or unevenly, as with one spin in four, lies closer to parallel spins, at +19.8 meV per Mn with the full k-points, but isn't counted as the best other state. The list leaves out further states, from +54 up.", "It is a half-metal, with its gap in the minority spin."]}}